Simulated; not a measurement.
{"formula": "MgMnAu2", "space_group": "P4/mmm", "property": "Mössbauer parameters", "of": {"nucleus": "197Au"}, "method": {"name": "r²SCAN", "program": "dft", "known_error": "Those of linear gold(I) were 11 to 38% too small, and those of square-planar gold(III) up to 1.9 mm/s off, most of all where the measured one is near zero. These runs use the DFT code's usual PAW data, as the ground state did."}, "notes": ["The hyperfine field rests on the calculated magnetic order, leaves out its orbital and dipolar parts, which can be as large, and isn't given as a value. It has hardly been tested at this nucleus, and may be several times off.", "Spin–orbit coupling is left out, which can move the gradients at and beside Au. In our tests it moved some heavy elements' by next to nothing, and Bi's in Bi₂Se₃ by over half.", "The gradients are those of the magnetic state, whose order, uneven filling of the orbitals or slight distortion can give a site a gradient or an asymmetry that the structure's symmetry forbids.", "The line was fitted to shifts from −1.47 to +2.45 mm/s, so one outside that range may be further off.", "The remaining notes are on the crystal's structure and ground state.", "r²SCAN can give a metal moments that are too large, or that the real one lacks, and can choose the wrong order."], "values": {"sites": {"Au": {"isomer_shift_mm_per_s": null, "quadrupole_splitting_mm_per_s": -1.03, "Vzz_1e21_V_per_m2": -9.27, "asymmetry": 0.52, "Vzz_axis": "at right angles to c", "contact_hyperfine_field_T": null}}}, "structure": {"cell": {"a": 4.502, "c": 3.328}, "sites": [["Mg", "1a", 0, 0, 0], ["Mn", "1c", 0.5, 0.5, 0], ["Au", "2e", 0, 0.5, 0.5]], "relaxed_in": "r²SCAN", "starting_structure": "a calculated one from the Alexandria database"}, "ground_state": {"method": "r²SCAN", "program": "dft", "energy_above_hull_meV_per_atom": 0, "magnetic_order": "antiferromagnetic"}, "notes_on_the_results": {"notes": ["The parameters are for atoms at rest. Velocities are for the γ ray of 77.3 keV. The splitting has the sign of eQVzz, for the ground level's tabulated quadrupole moment Q of +547 mb (Stone, IAEA, INDC(NDS)-0833, 2021).", "At Au the isomer shift comes out as +4.07 mm/s.", "At Au the calculation gives a contact hyperfine field of zero.", "By Löwdin's projections in the DFT code, Au's d orbitals hold 9.77 electrons, and dxy + dx²−y² − (dxz + dyz)/2 − dz² is +0.03, with z along the axis of Vzz. These counts move charge from anions to cations, so they compare only between sites with like neighbours, and to about 0.03 electron. A positive imbalance makes Vzz more positive, but uneven p orbitals, which aren't counted, often outweigh it.", "The isomer shift is against a source in Pt, from the density at the nucleus by a straight line that is fitted to the measured shifts of 12 sites. It misses those by nearly a fifth of their range, so the shift isn't given as a value."]}, "run_times": {"this_property": ["r²SCAN single point with electric field gradients (8 atoms, 2,754 k-points, spin-polarised): 39 s on 16 vCPUs (Intel Xeon).", "r²SCAN single point with electric field gradients on a coarser k-mesh as a check (8 atoms, 1,274 k-points, spin-polarised): 61 s on 4 vCPUs (Intel Xeon).", "r²SCAN single point (8 atoms, 648 k-points, spin-polarised): 50 s on 4 vCPUs (Intel Xeon).", "Together these used 18 vCPU-minutes."]}}